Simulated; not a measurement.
{"formula": "LiNpSbS4", "space_group": "Imma", "property": "relaxed structure and formation energy", "method": {"name": "r²SCAN+rVV10", "program": "dft", "known_error": "On compounds of Pa to Cm in our tests, with or without rVV10, it missed over 50 measured formation enthalpies by 0.07 to 0.08 eV per atom and 147 volumes by 2.2% on average."}, "notes": ["A learned potential took the relaxation's first steps, and DFT finished it. No distortion of lower symmetry was looked for, except any that an order of spins or orbitals brings, so the crystal may be unstable against one.", "The values with spin–orbit coupling rest on a further run, with no atom moved and the spins started along c. All the others leave it out. With Pa to Cm we haven't tested the coupling's effect on the formation energy against measurement, and it can differ much between functionals and between programs.", "The hull is built from a list of measured and predicted phases of these elements, in the same method. Most of those were relaxed by a learned potential and then loosely by DFT, which in a few left the potential's cell as it was.", "In our tests the cohesive energies of Th to Cm missed by up to 1 eV per atom.", "A label such as S1 counts that element's sites, in the structure's order.", "Our list of phases has no other structure of this formula, so none was compared.", "A partly filled 5f shell has several states in r²SCAN, and a calculation can end in one that is up to 0.1 eV per atom above the lowest, with another gap and another ranking of the magnetic orders.", "The moments on neptunium are the spins alone, without the orbital moment, which opposes the spin and is usually as large or larger. The real moments on neptunium, and their order, may be quite different, or they may vanish.", "Neptunium has no stable isotope, so this crystal is radioactive.", "r²SCAN+rVV10 can choose the wrong magnetic order, or give one to a crystal that really has none."], "structure": {"cell": {"a": 7.751, "b": 7.979, "c": 11.247}, "sites": [["Li", "4e", 0, 0.25, 0.6272], ["Np", "4a", 0, 0, 0], ["Sb", "4c", 0.25, 0.25, 0.25], ["S", "8h", 0, 0.0076, 0.2373], ["S", "8i", 0.2372, 0.25, 0.007]], "relaxed_in": "r²SCAN+rVV10", "before_relaxation": {"source": "a calculated one from the Alexandria database", "space_group": "Imma", "cell": {"a": 7.856, "b": 8.026, "c": 11.288}, "sites": [["Li", "4e", 0, 0.25, 0.6254], ["Np", "4a", 0, 0, 0], ["Sb", "4c", 0.25, 0.25, 0.25], ["S", "8h", 0, 0.0093, 0.237], ["S", "8i", 0.2322, 0.25, 0.0067]]}}, "values": {"formation_energy_eV_per_atom": -1.203, "energy_above_hull_meV_per_atom": 44, "cohesive_energy_eV_per_atom": 4.29, "band_gap_eV": 0.44, "gap_is_direct": false, "least_direct_gap_eV": 0.53, "density_g_per_cm3": 4.72, "volume_Å3_per_atom": 24.84, "magnetic_order": "antiferromagnetic", "kind_of_order_is_decided_in_this_method": true, "net_moment_μB_per_formula_unit": 0.0, "formation_energy_with_spin_orbit_eV_per_atom": -1.194, "band_gap_with_spin_orbit_eV": 0.48, "dimensions_of_bonding": 3, "is_polar": false, "nearest_neighbours_Å": {"Li–S": 2.54, "Np–S": 2.67, "Sb–S": 2.73}, "neighbours": {"Li": "4 S (2 at 2.54 and 2 at 2.56 Å) [LiS₄ tetrahedron]", "Np": "6 S (2 at 2.67 and 4 at 2.71 Å) [NpS₆ octahedron, angles 85 to 95°]", "Sb": "6 S (2 at 2.73 and 4 at 2.74 Å) [SbS₆ octahedron, angles 86 to 94°]", "S1": "1 Li at 2.56 Å, 1 Np at 2.67 Å and 2 Sb at 2.74 Å", "S2": "1 Li at 2.54 Å, 2 Np at 2.71 Å and 1 Sb at 2.73 Å"}, "shortest_distances_of_other_pairs_Å": {"Sb–Sb": 3.88, "Np–Sb": 3.95, "Np–Np": 3.99}, "lowest_mixture_of_other_formulas": [{"formula": "LiSbS2", "space_group": "Pnma", "share_of_atoms": 0.571, "formation_energy_eV_per_atom": -0.792, "structure_is_from": "our own calculations"}, {"formula": "Np3S5", "space_group": "Pnma", "share_of_atoms": 0.286, "formation_energy_eV_per_atom": -2.07, "structure_is_from": "the Materials Project"}, {"formula": "NpS3", "space_group": "P2_1/m", "share_of_atoms": 0.143, "formation_energy_eV_per_atom": -1.421, "structure_is_by_analogy": true}], "energy_above_that_mixture_meV_per_atom": 44}, "notes_on_the_results": {"notes": ["Through its 4 S, Li shares corners with 6 Np and 6 Sb. Through its 6 S, Np shares edges with 2 Np and 4 Sb, and corners with 6 Li. Through its 6 S, Sb shares edges with 4 Np and 2 Sb, and corners with 6 Li.", "The formation energy is relative to bcc Li, α-Np, rhombohedral Sb and orthorhombic S₈.", "Its gap is called direct or indirect in the zone of the magnetic cell, which is twice as large as the crystal's primitive cell and folds its bands. r²SCAN puts the filled 5f levels of neptunium too high and the empty ones too low, so the real gap may be much wider than r²SCAN's.", "Spin–orbit coupling changes the gap by at most a third, and on average narrows the direct gaps by under a third of the least one, so the bands are taken not to be inverted by it."]}, "run_times": {"relaxation_and_ground_state": ["The learned potential PET-OMat, first guess at the structure, which DFT may not use (14 atoms): 8 s on 4 vCPUs (Intel Xeon).", "r²SCAN+rVV10 single point, 2 runs (14 atoms): 50 s (72 k-points, light settings) and 2.2 min (3×3×3 k-mesh, spin-polarised) on 4 vCPUs (Intel Xeon).", "r²SCAN+rVV10 single point, 11 runs (spin-polarised): from 20 s (28 atoms, 36 k-points, light settings) to 10 min (28 atoms, 64 k-points) on 16 vCPUs, summing to 24 min.", "r²SCAN+rVV10 relaxation, 2 runs (spin-polarised): 2.4 min (14 atoms, 72 k-points, 5 steps) and 6.0 min (28 atoms, 30 k-points, 6 steps) on 16 vCPUs (Intel Xeon).", "r²SCAN+rVV10 single point with band energies, 3 runs (28 atoms, spin-polarised): from 3.8 min (24 k-points, bands at 11 k-points) to 8.8 min (64 k-points, bands at 15 k-points) on 16 vCPUs (Intel Xeon), summing to 21 min.", "r²SCAN+rVV10+SOC single point with band energies, 2 runs (28 atoms, 24 k-points): 23 min (bands at 11 k-points) and 1.9 h (with a search for the band edges over many further k-points) on 16 vCPUs.", "Together these used 50 vCPU-hours."]}}